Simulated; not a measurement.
{"formula": "Sr2MnRhO6", "space_group": "I4/m", "property": "magnetocrystalline anisotropy and orbital moments", "method": {"name": "r²SCAN with spin–orbit coupling, by second variation with a local stand-in for r²SCAN's exchange–correlation kernel in the spins' response", "program": "dft", "known_error": "On 20 ferromagnetic metals in our tests, given their measured structures and orders, it had the measured easy direction for 15 and the anisotropy constant within a factor of two for 10, but another order can reverse its sign."}, "notes": ["The finest k-mesh has 2,744 points, with 74 empty bands and a smearing of 0.1 eV.", "An element's sites are numbered as they come in the structure.", "The remaining notes are on the crystal's structure and ground state.", "r²SCAN+U can choose the wrong magnetic order, or give one to a crystal that really has none."], "caution": "The crystal's structure or ground state is in some doubt; see the notes after the results.", "structure": {"cell": {"a": 5.432, "c": 7.859}, "sites": [["Sr", "4d", 0, 0.5, 0.25], ["Mn", "2a", 0, 0, 0], ["Rh", "2b", 0, 0, 0.5], ["O", "4e", 0, 0, 0.2455], ["O", "8h", 0.2057, 0.283, 0]], "relaxed_in": "r²SCAN+U (U = 1.7 eV on Mn)", "starting_structure": "a calculated one from the Alexandria database"}, "values": {"anisotropy_constant_MJ_per_m3": null}, "ground_state": {"method": "r²SCAN+U", "program": "dft", "energy_above_hull_meV_per_atom": 48, "magnetic_order": "ferromagnetic"}, "notes_on_the_results": {"notes": ["None of the figures below is given as a value, since it is an oxide or a halide that comes out as a metal, which is often false and then spoils the anisotropy.", "Spin–orbit coupling is added to the collinear state by second variation. In r²SCAN the spin moments within atomic spheres are Mn 2.46, Rh 0.53, O1 0.12, O2 0.10 μB. This calculation leaves out the U, so its moments and gap differ from the ground state's. The net spin moment gives μ₀M = 0.41 T. The magnetic atoms are taken to be those of Mn and Rh.", "The spins come out lying in the plane at right angles to c. Along c they cost 0.043 meV per magnetic atom more, so K = −0.118 MJ/m³, to within about 0.064 from the k-points and their smearing.", "Orbital moments within atomic spheres, in second variation, with the spins along c and then along [110], and positive where parallel to the atom's spin: Mn 0.000 and −0.002; Rh 0.061 and 0.039; O1 0.009 and 0.004; O2 0.003 and 0.006 μB.", "The remaining notes are on the crystal's structure and ground state.", "The crystal comes out as a metal with its U, which suits insulators: a U favours moments, and an order of charges or orbitals that would open a gap can be missed.", "The ground state leaves out spin–orbit coupling, which is strong on Rh, and can change or remove the moments, and with them the order and any gap."]}, "run_times": {"this_property": ["r²SCAN single point with force-theorem magnetic anisotropy, 2 runs (10 atoms, 7×7×7 k-mesh, spin-polarised): 24 s and 75 s (14×14×14 k-mesh for the non-self-consistent bands) on 16 vCPUs (AMD EPYC).", "pymatgen, Ewald sums of magnetic dipoles: 1 s on 4 vCPUs (AMD EPYC).", "Together these used 26 vCPU-minutes."]}}